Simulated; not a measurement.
{"formula": "YPtGe2", "space_group": "Immm", "property": "orbital make-up of the electronic states", "method": {"name": "r²SCAN, with Löwdin's projections of the states", "program": "our DFT code", "known_error": "In our tests on 61 crystals, our DFT code and VASP agreed within 0.05 eV on a centre and 1 point on a share nine times in ten, but another choice of orbitals often changes a share by 10 to 60% of itself, and typically moves a centre by 0.1 eV, or by 0.3 for an early metal's d and 0.7 for a metal's p."}, "notes": ["Our DFT code projects the states on free atoms' orbitals, made orthogonal by Löwdin's method, and our own script averages over energy, so counts and shares are approximate.", "A shell's centre is the mean energy of the middle 80% of its filled states, over all its element's atoms, and its marks are the means around their 10% and 90% points. Its count includes its share of the bonds, so a formally empty shell has one too.", "Energies are from the Fermi level, and states are counted down to −12 eV, or −17 for Y 4d, Ge 4s and Ge 4p. A shell may have gaps between its marks, so its centre is a mean and needn't be a level. Weight in a distant band can pull a mark far out, and the centre too.", "Densities of states are of both spins, and are converged to about 5%, except beside narrow peaks and in dips. Those at the Fermi level are averaged over about 0.1 eV, so beside a steep edge they take in its tail.", "The rest of the states lies in shells that aren't named, such as most elements' outer s, or in no orbital, as between the atoms. Most metals' empty p shells aren't projected on, so their neighbours' counts and shares take in part of that weight.", "The d shell of Y is wide enough to take in part of the neighbours' states, so its weight in the filled states and at the Fermi level can be too high.", "These states are calculated without spin–orbit coupling, which would split Pt 5d."], "values": {"filled_shells": {"Y 4d": {"electrons_per_atom": 2.1, "centre_eV": -3.04, "lower_mark_eV": -8.8, "upper_mark_eV": -0.6}, "Pt 5d": {"electrons_per_atom": 8.9, "centre_eV": -4.44, "lower_mark_eV": -6.2, "upper_mark_eV": -2.4}, "Ge 4s": {"electrons_per_atom": 1.4, "centre_eV": -9.27, "lower_mark_eV": -11.5, "upper_mark_eV": -3.4}, "Ge 4p": {"electrons_per_atom": 2.9, "centre_eV": -3.77, "lower_mark_eV": -7.6, "upper_mark_eV": -1.1}}, "states_at_the_fermi_level_per_eV_per_atom": 0.27, "mean_states_per_eV_per_atom_in_ranges_from_the_fermi_level": {"−1.5 to 0 eV": 0.37, "−0.3 to 0 eV": 0.26, "0 to 0.3 eV": 0.28, "0 to 1.5 eV": 0.31}, "shares_at_the_fermi_level_percent": {"Ge 4p": 36, "Y 4d": 36, "Pt 5d": 14, "Ge 4s": 5, "the rest": 9}, "states_at_the_fermi_level_per_eV_per_atom_of_its_element": {"Y 4d": 0.39, "Pt 5d": 0.15, "Ge 4s": 0.029, "Ge 4p": 0.19}}, "structure": {"cell": {"a": 4.323, "b": 8.699, "c": 16.436}, "sites": [["Y", "4g", 0, 0.2381, 0], ["Y", "4i", 0, 0, 0.2008], ["Pt", "8l", 0, 0.2474, 0.3518], ["Ge", "4i", 0, 0, 0.4275], ["Ge", "4j", 0.5, 0, 0.0739], ["Ge", "8l", 0, 0.3496, 0.2014]], "relaxed_in": "r²SCAN", "starting_structure": "a calculated one from the Materials Project"}, "ground_state": {"method": "r²SCAN", "program": "our DFT code", "energy_above_hull_meV_per_atom": 0, "magnetic_order": "none"}, "notes_on_the_results": {"notes": ["Within 1.5 eV of the Fermi level the density of states, per eV and atom and averaged over about 0.1 eV, is highest (0.60) at −1.40 eV. Within 1.5 eV of the Fermi level it is lowest (0.23) at +0.50 eV."]}, "run_times": {"this_property": ["Our DFT code, r²SCAN single point with density of states (16 atoms, 9×9×9 k-mesh, 16×16×16 k-mesh for the density of states): 2.6 min on 16 vCPUs (AMD EPYC)."]}}